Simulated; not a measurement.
{"formula": "RbNa3Pa4O12", "space_group": "Im-3", "property": "refractive index and optical absorption", "method": {"name": "r²SCAN by independent particles, moved to HSE06's gap, without excitons, local fields, phonons or spin–orbit coupling", "program": "dft", "known_error": "In our tests on 54 crystals with direct gaps over 1.2 eV, it missed the refractive index measured below the gap by 3% on average, while Abbe numbers were about a quarter too high, and absorption near the edge was often only half the measured."}, "notes": ["If p, d or f levels of Pa form a band edge, spin–orbit coupling mixes them, which can brighten a weak or forbidden transition, though not one that parity forbids. r²SCAN misplaces the f levels of Pa, so the transitions from or to them are unreliable.", "The onsets share the error of HSE06's gap. In our three tests on gaps that end in an empty f level, HSE06 without spin–orbit coupling lay 0 to 1.1 eV above the measured optical gap.", "The remaining notes are on the crystal's structure and ground state.", "Few compounds of Pa have been made, so a missing competing phase is likelier than usual.", "Where empty 5f levels set the gap, that in r²SCAN can be far narrower than a hybrid functional's, and we haven't tested it against measurement.", "With spin–orbit coupling a gap in r²SCAN is usually too narrow, so it needn't be nearer the real one than the gap without."], "caution": "Some of these results are doubtful; see the notes after them.", "values": {"refractive_index_at_long_wavelengths": 1.94, "electronic_permittivity": 3.76, "refractive_index_at_589_nm": 1.98, "abbe_number": 36, "onset_of_direct_absorption_at_1_per_μm_eV": 5.54, "onset_above_band_gap_eV": 0.53, "onset_of_direct_absorption_at_10_per_μm_eV": 5.78, "direct_absorption_at_589_nm_per_μm": 0, "efficiency_of_an_ideal_solar_cell_0.5_μm_thick_by_direct_absorption_percent": 0.0}, "structure": {"cell": {"a": 8.453}, "sites": [["Rb", "2a", 0, 0, 0], ["Na", "6b", 0, 0.5, 0.5], ["Pa", "8c", 0.25, 0.25, 0.25], ["O", "24g", 0, 0.2009, 0.2938]], "relaxed_in": "r²SCAN", "starting_structure": "a calculated one from the Alexandria database"}, "ground_state": {"method": "r²SCAN", "program": "dft", "energy_above_hull_meV_per_atom": 15, "magnetic_order": "none"}, "notes_on_the_results": {"notes": ["Every transition is moved up by 1.57 eV, which makes the least direct gap 5.19 eV, as in HSE06. The band gap in HSE06 is 5.01 eV, and without phonons nothing is absorbed between the two.", "The transition across r²SCAN's least direct gap, at Γ, is forbidden or nearly so: its Kane energy 2|p|²/m is under 0.01 eV. The first transition at that point whose mean Kane energy is 1 eV or more lies 0.97 eV higher.", "Direct absorption that is under 1 per μm, but can still matter in a thick piece, begins at the least direct gap of 5.19 eV.", "Up to 12 eV, the mean ε₂, smoothed by 0.1 eV, has peaks of 5.0 at 6.3 eV, 5.4 at 8.2 eV and 5.0 at 9.2 eV.", "Spin–orbit coupling, which is left out, narrows the least direct gap by 0.69 eV, and may move the onsets by as much."]}, "run_times": {"this_property": ["HSE06 single point with band energies (20 atoms, 3×3×3 k-mesh, bands at 3 k-points): 79 s on 16 vCPUs (Intel Xeon).", "r²SCAN single point with independent-particle optics (20 atoms, 4×4×4 k-mesh, 192 bands, k·p interpolation between the k-points): 94 s on 4 vCPUs (Intel Xeon).", "r²SCAN single point with independent-particle optics (20 atoms, 4×4×4 k-mesh, 1 k-point for the optics, 84 empty bands): 17 s on 4 vCPUs (Intel Xeon).", "Together these used 28 vCPU-minutes."]}}